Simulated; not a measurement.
{"formula": "AlTi4S8", "space_group": "F-43m", "property": "Bader charges", "method": {"name": "r²SCAN, with Bader's analysis of the density", "program": "our DFT code", "known_error": "In our tests on over 100 crystals, our DFT code's and VASP's mean charges of an element differed by 0.01 e in the median, and by about 0.3 e at most, in perchlorates, where our DFT code's match a calculation with all the electrons."}, "notes": ["Sites are numbered by element in the order of the structure's list, and are given only where an element's atoms differ by 0.05 e or more.", "A Bader charge is not an oxidation state: in a salt it's usually smaller, and in an alloy it also counts how the atoms share the space.", "Our own script averages the atoms' charges, and gives any maximum of the density on a bond between two like atoms of a non-metal or metalloid to those atoms.", "Electrons between the atoms, as in an electride, count as an atom's unless the density has a maximum there.", "The remaining notes are on the crystal's structure and ground state.", "Without a U, r²SCAN can turn an insulating sulfide or selenide with moments into a metal, as r²SCAN did GaV₄S₈ in our tests, though most such metals had no gap in HSE06 either.", "r²SCAN can give a metal moments that are too large, or that the real one lacks, and can choose the wrong order."], "structure": {"cell": {"a": 9.996}, "sites": [["Al", "4a", 0, 0, 0], ["Ti", "16e", 0.3875, 0.3875, 0.3875], ["S", "16e", 0.1312, 0.1312, 0.1312], ["S", "16e", 0.6242, 0.6242, 0.6242]], "relaxed_in": "r²SCAN", "starting_structure": "a calculated one, made by putting other elements into a structure from the Materials Project or the Crystallography Open Database and relaxing it with the learned potential PET-OMat"}, "values": {"mean_charges_e": {"Al": 2.34, "Ti": 1.76, "S": -1.17}, "charges_of_unlike_sites_e": {"S1": -1.32, "S2": -1.03}, "mean_basin_volumes_Å3": {"Al": 5.5, "Ti": 9.3, "S": 25.9}}, "ground_state": {"method": "r²SCAN", "program": "our DFT code", "energy_above_hull_meV_per_atom": 0, "magnetic_order": "antiferromagnetic"}, "run_times": {"this_property": ["Our DFT code, r²SCAN single point with Bader charges (26 atoms, 216 k-points, spin-polarised): 1.8 min on 16 vCPUs (AMD EPYC)."]}}